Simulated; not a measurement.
{"formula": "Yb2CdS4", "space_group": "Fd-3m", "property": "relaxed structure and ground state", "method": {"name": "PBE0", "program": "dft", "in_general": "The crystal is relaxed with density functional theory in a plane-wave PAW code, using PBE0, a hybrid functional with a quarter of exact exchange, with spin. DFT starts from a learned potential's guess (PET-MAD or PET-OMat) where that lies near the starting structure, and from the starting structure too where the guess goes far. A few collinear magnetic orders are tried wherever a moment survives, and the relaxation keeps the starting symmetry unless such an order lowers it. All this is at 0 K, for perfectly ordered crystals, without zero-point energy, spin–orbit coupling, a Hubbard U or long-range dispersion forces. Here r²SCAN relaxes each crystal first and searches its magnetic orders. PBE0 then relaxes it again on a coarser k-mesh, and its energy is corrected to the usual mesh by the change that r²SCAN shows between the two. In HSE06, where we tested it, that leaves an error of about 2 meV per atom in an insulator, and up to 20 in a metal. Where both functionals give a crystal no moments and a gap of over 0.15 eV, and r²SCAN shows that the coarser mesh displaces its structure, that is corrected in the same way."}, "notes": ["Yb's 4f electrons are in the valence. Functionals often place such levels poorly, and we haven't tested PBE0 on them."], "caution": "Some of these results are doubtful; see the notes after them.", "structure": {"origin_choice": 2, "cell": {"a": 11.119}, "sites": [["Yb", "16c", 0, 0, 0], ["Cd", "8b", 0.375, 0.375, 0.375], ["S", "32e", 0.242, 0.242, 0.242]], "relaxed_in": "PBE0", "starting_structure": "a calculated one from the Materials Project", "before_relaxation": {"space_group": "Fd-3m", "origin_choice": 2, "cell": {"a": 11.348}, "sites": [["Yb", "16c", 0, 0, 0], ["Cd", "8b", 0.375, 0.375, 0.375], ["S", "32e", 0.2451, 0.2451, 0.2451]]}}, "values": {"volume_Å3_per_atom": 24.55, "density_g_per_cm3": 5.67, "formation_energy_eV_per_atom": -1.671, "band_gap_eV": 2.81, "least_direct_gap_eV": 2.81, "magnetic_order": "antiferromagnetic", "net_spin_moment_μB_per_formula_unit": 0.0, "largest_atomic_spin_moment_μB": 0.98}, "notes_on_the_results": {"notes": ["Relaxed Yb₂CdS₄: space group Fd-3m, 14 atoms in the primitive cell, 24.55 Å³ per atom, 5.67 g/cm³", "Neighbours: Yb has 6 S at 2.69 Å [YbS₆ octahedron, angles 86 to 94°]. Cd has 4 S at 2.56 Å [CdS₄ tetrahedron]. S has 1 Cd at 2.56 Å and 3 Yb at 2.69 Å. The shortest Yb–Yb distance is 3.93 Å.", "Formation energy: −1.671 eV per atom, from fcc Yb (space group Fm-3m), hcp Cd (space group P6_3/mmc) and orthorhombic S₈ (space group Fddd).", "Magnetism: undecided, since the lowest states are too close to rank with confidence. One has a net moment of 1.0 μB per formula unit, and the results here are for another, which is antiferromagnetic, with no net moment. That doubt is from r²SCAN's search. Spins are opposed in 2/3 of the Yb–Yb pairs at 3.93 Å. The spins form alternating (100) layers, 2.8 Å apart. The moments within atomic spheres, whose radii are about 0.4 of each atom's shortest bond and so grow with it, are Yb ±0.98 μB. r²SCAN searched the magnetic orders from 14 collinear starts, and its best with opposed spins was then relaxed in PBE0, as were parallel spins. In PBE0 it lies 1319 meV per Yb below them. Only one of the two has a gap, so they may differ in the state of their orbitals and not just in the coupling of their spins. r²SCAN ranked the orders without a gap, which changes the couplings, so an order that wasn't tried in PBE0 may lie lower. Their moments differ in size, with 0.63 μB on an atom of Yb for parallel spins and 0.98 for opposed, so they may differ in their spin state too. So that difference isn't given as the energy between orders. In r²SCAN itself, the best order with opposed spins lies 28 meV per Yb below parallel spins.", "PBE0 began from r²SCAN's result, and ran on a coarser k-mesh. r²SCAN makes this crystal a metal, unlike PBE0, so it can't correct the energy for that mesh, which may leave it off by a few meV per atom.", "r²SCAN had relaxed the crystal to 24.55 Å³ per atom.", "The first relaxation, in r²SCAN, ended with no gap, so PBE0 was also started from the starting structure. That start ended within 4 meV per atom of the first, which is too near to rank them on these k-meshes. The first one's result is given.", "Band gap (PBE0): 2.81 eV, direct, at Γ. On this structure r²SCAN has no gap."]}, "run_times": {"this_calculation": ["r²SCAN single point, 33 runs: from 7 s (14 atoms, 5×5×5 k-mesh, light settings) to 8.4 min (14 atoms, 4×4×4 k-mesh, spin-polarised, light settings) on 4 vCPUs, summing to 38 min.", "r²SCAN single point, 19 runs (spin-polarised): from 26 s to 5.5 min (both of those: 14 atoms, 7×7×7 k-mesh) on 16 vCPUs, summing to 37 min.", "r²SCAN relaxation, 3 runs (14 atoms, 5×5×5 k-mesh, spin-polarised): from 77 s (6 steps) to 2.4 min (4 steps) on 16 vCPUs, summing to 5.2 min.", "PBE0 single point, 3 runs (spin-polarised): from 5.5 min (14 atoms, 4×4×4 k-mesh) to 12 min (28 atoms, 8 k-points) on 32 vCPUs, summing to 25 min.", "PBE0 single point, 2 runs (14 atoms, spin-polarised): 2.4 min (16 k-points) and 23 min (75 k-points) on 16 vCPUs.", "PBE0 relaxation, 3 runs (spin-polarised): from 8.0 min (14 atoms, 4×4×4 k-mesh, 4 steps) to 32 min (28 atoms, 8 k-points, 6 steps) on 32 vCPUs, summing to 63 min.", "PBE0 relaxation (14 atoms, 16 k-points, spin-polarised, 5 steps): 7.3 min on 16 vCPUs (Intel Xeon).", "r²SCAN single point with band energies (14 atoms, 7×7×7 k-mesh, bands at 116 k-points, spin-polarised): 2.2 min on 16 vCPUs (Intel Xeon).", "PBE0 single point with band energies (14 atoms, 75 k-points, bands at 3 k-points, spin-polarised): 40 min on 16 vCPUs (Intel Xeon).", "Together these used 80 vCPU-hours."]}}